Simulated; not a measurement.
{"formula": "Mn3Fe2W(PO4)6", "space_group": "P1", "property": "effective masses", "method": {"name": "r²SCAN+U without spin–orbit coupling or phonons, as the bare bands' conductivity masses, averaged over each edge's carriers at 300 K", "program": "The DFT code and BoltzTraP2 26.3.1"}, "notes": ["A carrier's mass is the harmonic mean over directions.", "The distance to the next band is the least at one k-point, among the states within 0.1 eV of the edge.", "A density-of-states mass is that of one band with both spins which would hold as many carriers.", "The moments are held in their order, which a real crystal may have lost at 300 K. Another order, even of nearly the same energy, can halve or double a heavy mass.", "Values are capped at 50 mₑ. A heavier mass is only rough, and the interpolation's noise can make it far too light.", "These masses can depend strongly on the U, and with the same U two codes differed by a quarter in one of our tests. Real carriers in such a crystal may hop as small polarons, which are left out.", "Coordinates of k are in the reciprocal axes of the conventional cell.", "The remaining notes are on the crystal's structure and ground state.", "In our tests on oxides, the gap in r²SCAN with a U missed measured ones by 0.5 eV on average, and was about as often too wide as too narrow.", "r²SCAN+U can choose the wrong magnetic order, or give one to a crystal that really has none.", "With a U, an order of the d orbitals can distort a crystal far more than it really does."], "caution": "Some of these results are doubtful; see the notes after them.", "structure": {"cell": {"a": 8.405, "b": 8.583, "c": 8.644, "alpha": 60.32, "beta": 89.89, "gamma": 61.1}, "sites": [["Mn", "1a", 0, 0, 0], ["Mn", "1a", 0.2106, 0.4035, 0.7912], ["Mn", "1a", 0.7026, 0.4088, 0.2891], ["Fe", "1a", 0.3589, 0.6745, 0.6523], ["Fe", "1a", 0.8511, 0.6956, 0.1475], ["W", "1a", 0.4995, 0.9893, 0.4997], ["P", "1a", 0.0971, 0.2245, 0.5878], ["P", "1a", 0.3007, 0.4945, 0.0942], ["P", "1a", 0.4008, 0.9005, 0.1909], ["P", "1a", 0.6126, 0.1881, 0.7055], ["P", "1a", 0.8068, 0.5045, 0.889], ["P", "1a", 0.9117, 0.904, 0.3893], ["O", "1a", 0.0509, 0.089, 0.7449], ["O", "1a", 0.1043, 0.7392, 0.5445], ["O", "1a", 0.1064, 0.6254, 0.109], ["O", "1a", 0.1784, 0.3274, 0.6313], ["O", "1a", 0.258, 0.0598, 0.5476], ["O", "1a", 0.2582, 0.8435, 0.192], ["O", "1a", 0.2806, 0.518, 0.9055], ["O", "1a", 0.3319, 0.1291, 0.045], ["O", "1a", 0.3864, 0.2489, 0.2648], ["O", "1a", 0.4425, 0.8612, 0.3948], ["O", "1a", 0.4445, 0.5406, 0.1186], ["O", "1a", 0.4514, 0.3582, 0.7285], ["O", "1a", 0.5309, 0.0924, 0.6354], ["O", "1a", 0.5975, 0.7001, 0.7303], ["O", "1a", 0.5996, 0.7468, 0.1927], ["O", "1a", 0.681, 0.2971, 0.5553], ["O", "1a", 0.743, 0.8948, 0.4765], ["O", "1a", 0.7605, 0.9904, 0.8962], ["O", "1a", 0.803, 0.5482, 0.0418], ["O", "1a", 0.8143, 0.3069, 0.9403], ["O", "1a", 0.8609, 0.1265, 0.3076], ["O", "1a", 0.9002, 0.8469, 0.2493], ["O", "1a", 0.9416, 0.4038, 0.3958], ["O", "1a", 0.9544, 0.5305, 0.799]], "relaxed_in": "r²SCAN+U (U = 1.7 eV on Mn, 2.5 eV on Fe and 3 eV on W)", "starting_structure": "a calculated one from the Materials Project"}, "values": {"electron_mass_mₑ": 12, "electron_masses_by_direction_mₑ": {"at 8° from c": 4.9, "at 14° from the normal to the bc plane": 22, "at 25° from [11−1]": "over 50"}, "electron_density_of_states_mass_mₑ": 6.2, "effective_density_of_conduction_states_at_300_K_per_cm3": 3.8e+20, "conduction_bottom_at": "zone-boundary point k = (0, 0.5, 0.5)", "distance_to_the_next_conduction_band_of_its_spin_eV": 0.01, "distance_to_the_conduction_bottom_of_the_other_spin_eV": 0.5, "hole_mass_mₑ": 7.5, "hole_masses_by_direction_mₑ": {"at 17° from [101]": 4.2, "at 17° from the normal to the ac plane": 7.7, "at 4° from [10−1]": 32}, "hole_density_of_states_mass_mₑ": 6.1, "effective_density_of_valence_states_at_300_K_per_cm3": 3.8e+20, "valence_top_at": "Γ", "distance_to_the_next_valence_band_of_its_spin_eV": 0.05, "distance_to_the_valence_top_of_the_other_spin_eV": 1.15}, "ground_state": {"method": "r²SCAN+U", "program": "dft", "energy_above_hull_meV_per_atom": 86, "magnetic_order": "ferrimagnetic", "kind_of_order_is_decided_in_this_method": false}, "notes_on_the_results": {"notes": ["Electrons, whose edge lies at the zone-boundary point k = (0, 0.5, 0.5): 4.92 mₑ at 8° from c, 21.8 at 14° from the normal to the bc plane and 100 at 25° from [11−1], with a harmonic mean of 11.6. Their density-of-states mass, that of one band with both spins which would hold as many carriers as all their valleys do, is 6.17 mₑ. At the edge's own wavevector, the next band of its spin lies 0.09 eV higher. Among the states within 0.1 eV of the edge, that vertical distance falls to about 0.01 eV. The other spin's edge lies about 0.50 eV higher.", "The gap of these bands, 0.76 eV, is well under HSE06's, 1.62, but HSE06 can overstate the gaps of such compounds, so either may be the nearer.", "The remaining notes are on the crystal's structure and ground state.", "The crystal's relaxation began in space group R3 with 36 atoms in the primitive cell, and didn't keep that symmetry.", "The magnetic order is undecided, since the lowest states are too close to rank with confidence."], "on_the_method": {"known_error": "We have no test on magnets or on bands as narrow as its electrons' and holes', whose masses depend strongly on the functional and the U, and whose real carriers often hop as small polarons."}}, "run_times": {"this_property": ["r²SCAN+U single point with band energies, 5 runs (36 atoms, 144 k-points, spin-polarised): from 2.6 min (bands at 63 k-points) to 8.6 min (bands at 320 k-points) on 16 vCPUs, summing to 26 min.", "BoltzTraP2, band interpolation and Boltzmann transport (36 atoms, 8 bands, 403 irreducible k-points): 4 s on 4 vCPUs (Intel Xeon).", "Together these used 7.0 vCPU-hours."]}}